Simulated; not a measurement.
{"formula": "WCo6Al5", "space_group": "Cmmm", "property": "plasma frequency and Fermi velocity", "method": {"name": "r²SCAN", "program": "The DFT code and BoltzTraP2 26.3.1", "known_error": "In our tests on 28 metals, its plasma frequencies missed the measured ones by 13% in the median and were mostly too high, most of all in the magnets Fe and FeSn, at 1.7 and 2.6 times the measured."}, "notes": ["BoltzTraP2 interpolated the bands from 350 irreducible k-points. The sums over the Fermi surface are at 300 K, without spin–orbit coupling. The plasma frequency is Drude's, unscreened. All electrons are taken to have one mean free path λ, which isn't calculated. Correlations that make electrons heavier are left out.", "These are the figures of the magnetic order that is given, and can change much with that order.", "The remaining notes are on the crystal's structure and ground state.", "r²SCAN puts the magnetic metals Cr, Fe and Co too low in energy beside many of their compounds, so one that has been made can seem unstable, most of all where that element is among its competing phases.", "r²SCAN can give a metal moments that are too large, or that the real one lacks, and can choose the wrong order."], "caution": "The crystal's structure or ground state is in some doubt; see the notes after the results.", "values": {"plasma_frequency_eV": 2.7, "rms_fermi_velocity_1e5_m_per_s": 3.19, "resistivity_times_mean_free_path_1e-16_ohm_m2": 24.3, "lowest_plasma_frequency_eV": 1.58, "highest_plasma_frequency_eV": 3.4, "resistivity_times_mean_free_path_along_best_axis_1e-16_ohm_m2": 16.0, "resistivity_times_mean_free_path_along_worst_axis_1e-16_ohm_m2": 75.9}, "structure": {"cell": {"a": 4.093, "b": 12.268, "c": 5.687}, "sites": [["W", "2a", 0, 0, 0], ["Co", "4l", 0, 0.5, 0.244], ["Co", "8n", 0, 0.1658, 0.2489], ["Al", "2d", 0, 0, 0.5], ["Al", "4i", 0, 0.3306, 0], ["Al", "4j", 0, 0.3334, 0.5]], "relaxed_in": "r²SCAN", "starting_structure": "a calculated one from the Alexandria database"}, "ground_state": {"method": "r²SCAN", "program": "dft", "energy_above_hull_meV_per_atom": 25, "magnetic_order": "antiferromagnetic", "kind_of_order_is_decided_in_this_method": false}, "notes_on_the_results": {"notes": ["The plasma frequency is 3.40 eV along a, 2.80 along b and 1.58 along c, with a root mean square of 2.70. On their own k-mesh, these sums have 0.33 states per eV and atom at the Fermi level.", "The resistivity times λ is 16.0 × 10⁻¹⁶ Ω m² along a, 21.0 along b and 75.9 along c, with a harmonic mean of 24.3.", "The remaining notes are on the crystal's structure and ground state.", "The magnetic order is undecided, since the lowest states are too close to rank with confidence."]}, "run_times": {"this_property": ["r²SCAN single point with band energies, 6 runs (24 atoms, 288 k-points, spin-polarised): from 47 s (bands at 66 k-points) to 2.6 min (bands at 320 k-points) on 16 vCPUs (AMD EPYC), summing to 9.1 min.", "BoltzTraP2, band interpolation and Boltzmann transport, 3 runs (24 atoms, 16 bands): from 4 s (147 irreducible k-points) to 5 s (350 irreducible k-points) on 4 vCPUs (AMD EPYC), summing to 14 s.", "Together these used 2.4 vCPU-hours."]}}